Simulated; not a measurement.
{"formula": "Zr4RhAg", "space_group": "Cmmm", "property": "optical response and colour of a metal", "method": {"name": "r²SCAN", "program": "dft", "known_error": "In our tests on 21 metals, its reflectance near 633 nm missed the measured one by 4 percentage points in the median, but by 19 to 28 in copper, TiN and AuAl₂, and in an earlier test by 38 in VN."}, "notes": ["The spectrum is that of independent particles, without local fields or spin–orbit coupling. The free electrons' damping isn't calculated, but taken as 0.1 eV. The transitions between bands are smeared by 0.1 eV, and their lifetimes, which would smooth peaks and dips, are left out.", "A reflectance is a flat surface's at normal incidence, and the colour is that of its mirror reflection in daylight. They and ε are means over polarisations. The film is free-standing and has that mean ε, and the sunlight is AM1.5G. The sphere is far smaller than the wavelength, and a value for a range is a mean over photon energy.", "The lowest plasmon is taken as the first energy at which ε₁ rises through zero with an ε₂ under 2, or under 5 if that zero is sharp. The strongest peak of energy loss can lie far higher. Over 8 eV ε₁ often grazes zero, so the plasmon can be many eV wide, and another zero could have counted. Its energy hasn't been tested against measurement."], "structure": {"cell": {"a": 4.71, "b": 10.906, "c": 4.714}, "sites": [["Zr", "4i", 0, 0.3433, 0], ["Zr", "4j", 0, 0.1568, 0.5], ["Rh", "2a", 0, 0, 0], ["Ag", "2c", 0.5, 0, 0.5]], "relaxed_in": "r²SCAN", "starting_structure": "a calculated one from the Open Quantum Materials Database"}, "values": {"unscreened_plasma_energy_of_free_electrons_eV": 3.43, "least_unscreened_plasma_energy_over_polarisations_eV": 3.33, "polarisation_of_plasmon_and_onset": "none, as they are those of the mean ε", "lowest_plasmon_eV": 14.78, "interband_onset_eV": null, "reflectance_percent": {"450 nm": 58, "550 nm": 60, "633 nm": 62, "650 nm": 62}, "permittivity_at_633_nm": {"ε1": -4.7, "ε2": 29}, "interband_ε2": {"0.5 eV": 67, "0.75 eV": 58, "1 eV": 47, "1.25 eV": 37, "1.5 eV": 34, "2 eV": 28, "3 eV": 14, "5 eV": 10}, "plasmonic_quality_−ε1/ε2_at_633_nm": 0.16, "colour_CIELAB": {"L*": 82, "a*": 1, "b*": 3, "C*": 3}, "sunlight_absorbed_by_an_opaque_piece_percent": 38, "daylight_through_a_10_nm_film_percent": 18, "width_of_hyperbolic_range_eV": 0.0, "absorption_of_a_small_sphere_in_water_um2_per_um3": {"400 to 700 nm": 14, "700 to 1350 nm": 3.8}, "mean_interband_ε2_from_800_to_2500_nm": 48}, "ground_state": {"method": "r²SCAN", "program": "dft", "energy_above_hull_meV_per_atom": 27, "magnetic_order": "none"}, "notes_on_the_results": {"notes": ["The free electrons' plasma energy is 3.43 eV (3.3 along a, 3.5 along b and 3.4 along c). The mean ε₁ first rises through zero at 0.48 eV, but with an ε₂ of 77 that is too damped to count as a plasmon. The lowest zero that is sharp, or has little loss, is the plasmon at 14.78 eV.", "The mean ε₂ of the transitions between bands is already over 1 at 0.3 eV, the lowest energy that is looked at, so no onset is given. A clear window, in which it stays under 1 just above the plasmon, is looked for only where the plasmon lies under 5 eV.", "At 633 nm, depending on the polarisation, it reflects 62% along a, 61% along b and 64% along c, a contrast of 2 points by the unrounded values.", "The absorption of a small sphere of it in water has no strong, clear peak between 0.5 and 5 eV, but rises to 53 μm² per μm³ by 5 eV. The sphere's plasmon needs ε₁ near −3.5 and a small ε₂.", "From 0.82 eV to 1.73 eV, ε₁ is negative for one polarisation and positive for another, and that is the widest of several such stretches. But to count as hyperbolic it has to be larger in size than ε₂ in both, and no such range is 0.05 eV wide. Within that stretch it comes nearest at 1.16 eV, where ε is 3.5 + 40i along a, −15 + 42i along b and 10 + 40i along c.", "The remaining notes are on the crystal's structure and ground state.", "The crystal lies 27 meV per atom above another structure of this formula, one from OQMD in space group P4/mmm."]}, "run_times": {"this_property": ["r²SCAN single point with independent-particle optics (6 atoms, 480 k-points, 240-point k-mesh for the optics, 104 bands, k·p interpolation between the k-points): 41 s on 4 vCPUs (Intel Xeon)."]}}